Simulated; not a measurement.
{"material": "Hf₅Sn₃ on AlGaSb₂(001)", "family": "metallic compounds on III–V and II–VI semiconductors", "design": {"semiconductor": "AlGaSb2", "face": "(001)", "contact": "Hf5Sn3"}, "name": "Hf₅Sn₃ on AlGaSb₂(001)", "semiconductor": "AlGaSb2", "semiconductor_face": "(001)", "contact": "Hf5Sn3", "contact_structure": "relaxed from COD 1523285", "contact_space_group": "P6_3/mcm", "spin": "none, so any magnetic order is left out", "terminating_element": null, "segregated_element": null, "method": "Periodic cells of alternating semiconductor and contact, each with two interfaces and its own orientation of the contact, which takes the strain. The learned potential PET-MAD chose each cell's endings and arrangement. Our DFT code then relaxed all but the semiconductor's middle in r²SCAN (PAW, 480 eV). A barrier joins r²SCAN's Fermi level to the bulk's HSE06 band edges through the electrostatic potential in that middle, with spin–orbit coupling in the valence edge. It and the interface energy are means of the cell's two interfaces. The interface energy is against the bulk semiconductor and the strained contact, whose strain energy is the learned potential's, at the chemical potentials given, which are in the middle of any range that is left free, and against the pure element for any added atoms. That with no reservoir has each cell at the potentials that favour it least, of those that the two crystals allow with the difference between the two mixed elements held as given. A relaxation has settled once its forces are under 0.12 eV/Å and the next step promises under 0.03 eV, or once they are under 0.35 eV/Å and two steps have gained under 0.03 eV.", "check_against_measurements": {"summary": "This method failed its comparison with measurements on such contacts. Against 47 published barriers of cleanly laid contacts on III–V crystals, nearly all pure metals and two on an antimony-covered face, it was 0.30 eV off (root mean square), and 0.19 eV too low on average. The difference between two contacts on one crystal was 0.22 eV off, which is worse than the 0.17 eV of predicting none, though the difference between two semiconductors under one metal did beat that. These compounds, the ordered alloys and interface energies are unchecked. So these values are this method's, and aren't known to be a real contact's.", "properties": {}}, "notes": ["every interface is clean and at 0 K; the search lets the outer 3 to 4 Å of each crystal mix, which for a reactive metal can take up most or all of the contact, as that may be only 11 Å thick", "the search is short and can miss the lowest arrangement, and the barriers have no image lowering or band bending", "the k-mesh is shifted to leave out the zone's centre, so states at a band's very edge aren't sampled; a negative barrier means that the Fermi level lies in the band, and its size is rough", "VASP supplied the band edges' small steps from the k-mesh to the true extrema, and the spin–orbit shift", "the two mixed elements' chemical potentials differ as the energies of formation of AlSb and GaSb do, or as nearly as the contact allows", "AlGaSb₂ is an ordered crystal, which stands for the alloy with equal parts", "a parent compound's calculated gap is 0.2 to 0.4 eV too narrow, so this crystal's is probably narrower than the real alloy's"], "caution": "Some of these results are doubtful; see the notes after them.", "electron_barrier_eV": 0.46, "hole_barrier_eV": 0.39, "hse06_band_gap_eV": 0.85, "interface_energy_J_per_m2": 0.54, "interface_energy_with_no_reservoir_J_per_m2": 0.84, "values_are": "means over the cells", "cells_without_a_result": 0, "barrier_standard_error_eV": 0.1, "barrier_standard_error_is": "from these cells' scatter", "chemical_potentials_against_the_elements_eV": {"Al": -0.3, "Ga": -0.23, "Sb": -0.23, "Hf": -0.38, "Sn": -0.64}, "cells": [{"contact_face": "(10-11)", "contact_strains_percent": [3.7, -5.8], "area_angstrom2": 76.0, "formula": "Al16Ga16Hf34Sb36Sn18", "electron_barrier_eV": 0.36, "hole_barrier_eV": 0.49, "interface_energy_J_per_m2": 0.56, "rough_electron_barriers_at_the_semiconductors_upper_and_lower_faces_from_the_field_in_its_middle_eV": [0.29, 0.42], "k_mesh": [4, 4, 1], "largest_force_eV_per_angstrom": 0.042, "relaxation_settled": true, "thickest_mixed_layer_angstrom": 0.4, "contact_atoms": 52, "contact_atoms_over_3.6_angstrom_from_the_semiconductors": 31, "structure_from_the_learned_potential": {"lattice_angstrom": [[-8.716, 0.0, 0.0], [-4.358, -8.716, 0.0], [-3.231, -3.248, 40.524]], "species": ["Sn", "Hf", "Hf", "Hf", "Sn", "Hf", "Hf", "Sn", "Hf", "Sn", "Hf", "Hf", "Sb", "Sb", "Hf", "Sb", "Sb", "Al", "Al", "Al", "Al", "Sb", "Sb", "Sb", "Sb", "Ga", "Ga", "Ga", "Ga", "Sb", "Sb", "Sb", "Sb", "Al", "Al", "Al", "Al", "Sb", "Sb", "Sb", "Sb", "Ga", "Ga", "Ga", "Ga", "Sb", "Sb", "Sb", "Sb", "Al", "Al", "Al", "Al", "Sb", "Sb", "Sb", "Sb", "Ga", "Ga", "Ga", "Ga", "Sb", "Sb", "Sb", "Sb", "Al", "Al", "Al", "Al", "Sb", "Sb", "Sb", "Sb", "Ga", "Ga", "Ga", "Ga", "Sb", "Sb", "Sb", "Hf", "Sb", "Hf", "Hf", "Hf", "Sn", "Sn", "Hf", "Hf", "Sn", "Hf", "Hf", "Hf", "Sn", "Sn", "Hf", "Hf", "Sn", "Hf", "Hf", "Sn", "Hf", "Hf", "Sn", "Hf", "Sn", "Hf", "Hf", "Sn", "Hf", "Sn", "Hf", "Hf", "Sn", "Hf", "Hf", "Sn", "Hf", "Hf", "Sn"], "cartesian_positions_angstrom": [[-2.642, -4.843, -16.282], [-4.415, -7.143, -16.229], [-3.309, 0.142, -15.472], [-5.406, -3.936, -15.664], [-10.412, -7.74, -15.061], [-8.814, -5.424, -14.761], [-2.196, -2.75, -14.384], [-7.813, -2.75, -14.464], [-8.813, -0.145, -13.917], [-6.192, -6.376, -13.764], [-5.359, -1.396, -13.612], [-3.215, -6.055, -13.4], [-4.523, -3.79, -12.744], [-2.638, -0.548, -12.518], [-8.864, -7.129, -12.33], [-9.755, -4.369, -12.162], [-11.343, -8.685, -11.695], [-6.679, -5.467, -10.967], [-6.436, -2.779, -10.857], [-2.029, -2.35, -10.604], [-11.011, -6.292, -10.469], [-8.65, -6.593, -9.263], [-4.616, -6.409, -9.262], [-4.326, -2.271, -9.236], [-8.542, -2.114, -9.192], [-8.718, -4.325, -7.717], [-4.357, -4.356, -7.639], [-4.344, -0.072, -7.71], [-0.013, 0.087, -7.714], [-2.179, -4.358, -6.152], [-6.537, -4.358, -6.152], [-6.537, 0.0, -6.152], [-2.179, 0.0, -6.152], [-10.896, -6.537, -4.608], [-6.537, -6.537, -4.608], [-6.537, -2.179, -4.608], [-2.179, -2.179, -4.608], [-8.716, -6.537, -3.064], [-4.358, -6.537, -3.064], [-4.358, -2.179, -3.064], [-8.716, -2.179, -3.064], [-8.716, -4.358, -1.532], [-4.358, -4.358, -1.532], [-4.358, 0.0, -1.532], [0.0, 0.0, -1.532], [-2.179, -4.358, 0.0], [-6.537, -4.358, 0.0], [-6.537, 0.0, 0.0], [-2.179, 0.0, 0.0], [-10.896, -6.537, 1.544], [-6.537, -6.537, 1.544], [-6.537, -2.179, 1.544], [-2.179, -2.179, 1.544], [-8.716, -6.537, 3.088], [-4.358, -6.537, 3.088], [-4.358, -2.179, 3.088], [-8.716, -2.179, 3.088], [-8.716, -4.358, 4.62], [-4.358, -4.358, 4.62], [-4.358, 0.0, 4.62], [0.0, 0.0, 4.62], [-2.179, -4.358, 6.152], [-6.537, -4.358, 6.152], [-6.537, 0.0, 6.152], [-2.179, 0.0, 6.152], [-10.978, -6.543, 7.703], [-6.577, -6.49, 7.666], [-6.53, -2.183, 7.693], [-2.067, -2.219, 7.687], [-4.285, -2.296, 9.092], [-8.776, -6.458, 9.18], [-4.456, -6.501, 9.271], [-8.643, -2.187, 9.455], [-3.645, -0.023, 10.283], [-5.526, -8.685, 10.38], [-4.545, -4.317, 10.848], [-9.037, -4.467, 10.987], [-5.36, -0.666, 12.216], [-6.747, -4.734, 12.443], [-11.211, -5.135, 12.519], [-7.841, -1.959, 12.532], [-5.075, -8.326, 12.999], [-4.503, -3.303, 13.7], [-11.249, -7.515, 14.018], [-3.351, -0.233, 14.157], [-1.592, -2.642, 14.153], [-8.687, -6.315, 14.776], [-5.672, -6.264, 14.75], [-7.686, -3.615, 15.077], [-6.024, -1.345, 15.242], [-2.412, -5.119, 15.917], [-8.756, -0.509, 15.888], [-3.372, -1.93, 16.523], [-5.151, -4.199, 16.61], [-6.796, -7.959, 16.928], [-9.861, -7.985, 17.045], [-7.76, -5.288, 17.433], [-9.493, -3.025, 17.383], [-6.806, -2.116, 18.172], [-4.311, -6.846, 18.087], [-10.315, -5.919, 18.882], [-3.302, -3.608, 18.862], [-1.256, -0.932, 19.229], [-4.342, -0.973, 19.268], [-7.653, -7.044, 19.644], [-5.926, -4.731, 19.702], [-8.666, -3.807, 20.34], [-11.078, -8.516, 20.486], [-5.099, -7.583, 21.116], [-3.367, -5.283, 21.169], [-2.33, -2.63, 21.546], [-5.418, -2.673, 21.591], [-7.717, -8.713, 21.958], [-9.422, -6.404, 21.916], [-6.715, -5.475, 22.717], [-8.575, -1.472, 22.621], [-5.894, -0.598, 23.447], [-11.964, -7.033, 23.392], [-9.912, -4.354, 23.747], [-4.237, -4.369, 23.88]]}, "structure_relaxed_in_r2scan": {"lattice_angstrom": [[-8.716, 0.0, 0.0], [-4.358, -8.716, 0.0], [-3.159, -3.275, 40.542]], "species": ["Sn", "Hf", "Hf", "Hf", "Sn", "Hf", "Hf", "Sn", "Hf", "Sn", "Hf", "Hf", "Sb", "Sb", "Hf", "Sb", "Sb", "Al", "Al", "Al", "Al", "Sb", "Sb", "Sb", "Sb", "Ga", "Ga", "Ga", "Ga", "Sb", "Sb", "Sb", "Sb", "Al", "Al", "Al", "Al", "Sb", "Sb", "Sb", "Sb", "Ga", "Ga", "Ga", "Ga", "Sb", "Sb", "Sb", "Sb", "Al", "Al", "Al", "Al", "Sb", "Sb", "Sb", "Sb", "Ga", "Ga", "Ga", "Ga", "Sb", "Sb", "Sb", "Sb", "Al", "Al", "Al", "Al", "Sb", "Sb", "Sb", "Sb", "Ga", "Ga", "Ga", "Ga", "Sb", "Sb", "Sb", "Hf", "Sb", "Hf", "Hf", "Hf", "Sn", "Sn", "Hf", "Hf", "Sn", "Hf", "Hf", "Hf", "Sn", "Sn", "Hf", "Hf", "Sn", "Hf", "Hf", "Sn", "Hf", "Hf", "Sn", "Hf", "Sn", "Hf", "Hf", "Sn", "Hf", "Sn", "Hf", "Hf", "Sn", "Hf", "Hf", "Sn", "Hf", "Hf", "Sn"], "cartesian_positions_angstrom": [[-2.67, -4.835, -16.27], [-4.48, -7.11, -16.218], [-3.299, 0.195, -15.436], [-5.431, -3.927, -15.643], [-10.435, -7.711, -15.121], [-8.799, -5.423, -14.767], [-2.118, -2.746, -14.406], [-7.813, -2.774, -14.448], [-8.837, -0.155, -13.988], [-6.166, -6.373, -13.718], [-5.402, -1.361, -13.678], [-3.216, -6.025, -13.418], [-4.472, -3.73, -12.728], [-2.671, -0.56, -12.534], [-8.912, -7.155, -12.38], [-9.717, -4.39, -12.183], [-11.388, -8.68, -11.734], [-6.611, -5.508, -10.958], [-6.435, -2.824, -10.854], [-2.053, -2.385, -10.649], [-11.025, -6.319, -10.477], [-8.648, -6.583, -9.274], [-4.611, -6.438, -9.223], [-4.334, -2.263, -9.218], [-8.558, -2.124, -9.229], [-8.717, -4.325, -7.718], [-4.357, -4.358, -7.628], [-4.342, -0.054, -7.712], [-0.006, 0.054, -7.703], [-2.179, -4.358, -6.152], [-6.537, -4.358, -6.152], [-6.537, 0.0, -6.152], [-2.179, 0.0, -6.152], [-10.896, -6.537, -4.608], [-6.537, -6.537, -4.608], [-6.537, -2.179, -4.608], [-2.179, -2.179, -4.608], [-8.716, -6.537, -3.064], [-4.358, -6.537, -3.064], [-4.358, -2.179, -3.064], [-8.716, -2.179, -3.064], [-8.716, -4.358, -1.532], [-4.358, -4.358, -1.532], [-4.358, 0.0, -1.532], [0.0, 0.0, -1.532], [-2.179, -4.358, 0.0], [-6.537, -4.358, 0.0], [-6.537, 0.0, 0.0], [-2.179, 0.0, 0.0], [-10.896, -6.537, 1.544], [-6.537, -6.537, 1.544], [-6.537, -2.179, 1.544], [-2.179, -2.179, 1.544], [-8.716, -6.537, 3.088], [-4.358, -6.537, 3.088], [-4.358, -2.179, 3.088], [-8.716, -2.179, 3.088], [-8.716, -4.358, 4.62], [-4.358, -4.358, 4.62], [-4.358, 0.0, 4.62], [0.0, 0.0, 4.62], [-2.179, -4.358, 6.152], [-6.537, -4.358, 6.152], [-6.537, 0.0, 6.152], [-2.179, 0.0, 6.152], [-10.994, -6.543, 7.706], [-6.586, -6.491, 7.67], [-6.565, -2.179, 7.712], [-2.06, -2.226, 7.689], [-4.297, -2.308, 9.082], [-8.79, -6.466, 9.171], [-4.472, -6.477, 9.29], [-8.682, -2.178, 9.465], [-3.66, -0.026, 10.273], [-5.532, -8.656, 10.411], [-4.548, -4.281, 10.875], [-9.085, -4.472, 10.966], [-5.299, -0.64, 12.268], [-6.782, -4.725, 12.446], [-11.237, -5.226, 12.49], [-7.767, -1.908, 12.652], [-5.073, -8.311, 13.028], [-4.466, -3.299, 13.738], [-11.246, -7.514, 14.098], [-3.339, -0.177, 14.261], [-1.606, -2.601, 14.161], [-8.721, -6.267, 14.792], [-5.75, -6.258, 14.764], [-7.684, -3.592, 15.098], [-6.01, -1.337, 15.307], [-2.364, -5.044, 15.949], [-8.775, -0.556, 15.886], [-3.346, -1.93, 16.554], [-5.117, -4.208, 16.607], [-6.751, -7.955, 16.994], [-9.795, -7.974, 17.08], [-7.712, -5.278, 17.441], [-9.453, -3.02, 17.439], [-6.772, -2.125, 18.232], [-4.267, -6.81, 18.08], [-10.284, -5.903, 18.896], [-3.31, -3.616, 18.87], [-1.242, -0.929, 19.263], [-4.312, -0.971, 19.305], [-7.636, -7.03, 19.689], [-5.907, -4.737, 19.724], [-8.631, -3.836, 20.377], [-11.055, -8.486, 20.489], [-5.061, -7.575, 21.116], [-3.328, -5.289, 21.165], [-2.302, -2.628, 21.555], [-5.381, -2.68, 21.588], [-7.652, -8.7, 22.008], [-9.398, -6.42, 21.954], [-6.696, -5.489, 22.734], [-8.548, -1.453, 22.594], [-5.863, -0.6, 23.443], [-11.956, -7.047, 23.408], [-9.917, -4.359, 23.76], [-4.22, -4.383, 23.859]]}}, {"contact_face": "(11-21)", "contact_strains_percent": [-2.8, -5.3], "area_angstrom2": 95.0, "formula": "Al21Ga20Hf41Sb45Sn20", "electron_barrier_eV": 0.56, "hole_barrier_eV": 0.28, "interface_energy_J_per_m2": 0.53, "rough_electron_barriers_at_the_semiconductors_upper_and_lower_faces_from_the_field_in_its_middle_eV": [0.48, 0.65], "depth_of_the_deepest_atom_whose_bonding_differs_from_the_bulks_angstrom": 4.6, "k_mesh": [4, 4, 1], "largest_force_eV_per_angstrom": 0.054, "relaxation_settled": true, "thickest_mixed_layer_angstrom": 1.6, "contact_atoms": 61, "contact_atoms_over_3.6_angstrom_from_the_semiconductors": 36, "structure_from_the_learned_potential": {"lattice_angstrom": [[4.358, 8.716, 0.0], [-8.716, 4.358, 0.0], [0.109, -0.683, 39.332]], "species": ["Sn", "Hf", "Hf", "Sn", "Sn", "Sn", "Hf", "Hf", "Hf", "Hf", "Hf", "Hf", "Hf", "Hf", "Sn", "Sb", "Al", "Sb", "Sb", "Hf", "Sb", "Sb", "Al", "Hf", "Al", "Al", "Al", "Sb", "Sb", "Sb", "Sb", "Sb", "Ga", "Ga", "Ga", "Ga", "Ga", "Sb", "Sb", "Sb", "Sb", "Sb", "Al", "Al", "Al", "Al", "Al", "Sb", "Sb", "Sb", "Sb", "Sb", "Ga", "Ga", "Ga", "Ga", "Ga", "Sb", "Sb", "Sb", "Sb", "Sb", "Al", "Al", "Al", "Al", "Al", "Sb", "Sb", "Sb", "Sb", "Sb", "Ga", "Ga", "Ga", "Ga", "Ga", "Sb", "Sb", "Sb", "Sb", "Sb", "Al", "Al", "Al", "Al", "Al", "Sb", "Sb", "Sb", "Sb", "Sb", "Al", "Ga", "Ga", "Ga", "Ga", "Hf", "Sb", "Sb", "Sb", "Ga", "Sb", "Sb", "Sn", "Hf", "Hf", "Hf", "Hf", "Hf", "Hf", "Hf", "Hf", "Sn", "Sn", "Sn", "Hf", "Hf", "Sn", "Sn", "Sn", "Hf", "Hf", "Hf", "Hf", "Hf", "Hf", "Hf", "Hf", "Sn", "Sn", "Sn", "Hf", "Hf", "Sn", "Sn", "Sn", "Hf", "Hf", "Hf", "Hf", "Hf", "Hf", "Hf", "Hf", "Sn", "Sn"], "cartesian_positions_angstrom": [[1.089, 4.448, -16.127], [-0.509, 2.052, -15.992], [-4.919, 7.821, -15.938], [-6.484, 5.432, -15.827], [-3.796, 10.415, -15.397], [-2.996, 3.456, -15.457], [-1.294, 11.472, -14.807], [1.055, 9.268, -14.596], [-1.922, 8.261, -14.486], [-4.237, 12.975, -14.156], [-0.89, 5.254, -14.154], [2.257, 6.178, -14.134], [-4.096, 5.687, -13.976], [-7.16, 7.244, -13.582], [-1.225, 2.301, -13.156], [-4.597, 8.318, -12.926], [0.165, 7.332, -12.634], [-0.741, 9.934, -12.326], [-6.324, 4.608, -12.29], [-3.503, 10.834, -12.178], [2.678, 8.079, -11.855], [-2.639, 4.543, -11.755], [0.673, 4.849, -11.66], [-2.31, 7.307, -11.333], [-6.731, 6.882, -10.712], [-2.307, 1.963, -10.65], [-2.221, 9.654, -9.78], [-0.171, 6.498, -9.463], [-4.552, 10.918, -9.339], [-4.398, 6.651, -9.356], [-0.101, 2.153, -9.135], [-0.002, 10.885, -8.984], [-4.365, 4.504, -7.7], [-4.382, 8.726, -7.726], [-0.0, -0.052, -7.692], [-0.035, 4.396, -7.715], [0.068, 8.575, -7.694], [-6.537, 4.358, -6.152], [2.179, 4.358, -6.152], [2.179, 8.716, -6.152], [-2.179, 4.358, -6.152], [-2.179, 8.716, -6.152], [-2.179, 10.896, -4.608], [-6.537, 6.537, -4.608], [2.179, 6.537, -4.608], [-2.179, 2.179, -4.608], [-2.179, 6.537, -4.608], [-4.358, 2.179, -3.064], [-4.358, 6.537, -3.064], [-4.358, 10.896, -3.064], [0.0, 2.179, -3.064], [0.0, 6.537, -3.064], [-4.358, 4.358, -1.532], [-4.358, 8.716, -1.532], [0.0, 0.0, -1.532], [0.0, 4.358, -1.532], [0.0, 8.716, -1.532], [-6.537, 4.358, 0.0], [2.179, 4.358, 0.0], [2.179, 8.716, 0.0], [-2.179, 4.358, 0.0], [-2.179, 8.716, 0.0], [-2.179, 10.896, 1.544], [-6.537, 6.537, 1.544], [2.179, 6.537, 1.544], [-2.179, 2.179, 1.544], [-2.179, 6.537, 1.544], [-4.358, 2.179, 3.088], [-4.358, 6.537, 3.088], [-4.358, 10.896, 3.088], [0.0, 2.179, 3.088], [0.0, 6.537, 3.088], [-4.358, 4.358, 4.62], [-4.358, 8.716, 4.62], [0.0, 0.0, 4.62], [0.0, 4.358, 4.62], [0.0, 8.716, 4.62], [-6.537, 4.358, 6.152], [2.179, 4.358, 6.152], [2.179, 8.716, 6.152], [-2.179, 4.358, 6.152], [-2.179, 8.716, 6.152], [-2.146, 10.946, 7.659], [-6.58, 6.528, 7.774], [2.281, 6.53, 7.643], [-2.172, 2.17, 7.684], [-2.27, 6.508, 7.726], [0.056, 6.489, 9.029], [-4.274, 10.864, 9.189], [-4.327, 2.276, 9.228], [-0.109, 2.004, 9.354], [-4.43, 6.343, 9.386], [-0.823, 8.702, 10.266], [-3.324, 8.656, 10.334], [-0.138, 4.342, 10.568], [-4.39, 12.832, 10.979], [-3.985, 3.586, 11.554], [-4.558, 6.673, 12.319], [-1.752, 5.617, 12.291], [2.432, 6.964, 12.334], [-6.458, 4.327, 12.485], [0.023, 8.172, 12.498], [1.532, 3.558, 12.514], [-3.459, 9.192, 13.211], [-2.384, 2.061, 13.294], [-0.938, 10.385, 13.919], [-4.07, 11.903, 14.265], [-3.805, 4.595, 14.298], [-1.582, 7.138, 14.669], [-0.456, 4.023, 14.694], [-6.142, 9.417, 14.73], [1.467, 8.14, 14.796], [-6.811, 6.141, 14.874], [-4.344, 7.168, 15.683], [-0.688, 1.149, 15.76], [-5.97, 3.523, 16.08], [-3.198, 9.803, 16.227], [-3.216, 2.53, 16.221], [-0.517, 8.952, 16.587], [3.17, 6.86, 16.89], [-2.126, 5.077, 16.82], [0.458, 6.134, 17.284], [-0.194, 2.91, 18.005], [-5.847, 8.272, 17.946], [1.956, 9.184, 18.067], [-2.628, 7.649, 18.039], [-7.814, 4.213, 18.196], [-4.829, 5.222, 18.128], [-1.119, 10.777, 18.838], [-3.758, 10.0, 19.253], [-2.908, 3.046, 19.22], [-0.197, 7.981, 19.646], [-1.775, 5.589, 19.802], [2.524, 7.022, 19.827], [0.936, 4.654, 19.953], [-4.205, 6.95, 20.404], [-0.686, 0.849, 20.393], [-6.87, 6.263, 20.848], [-3.138, 11.72, 21.523], [-4.502, 4.032, 21.432], [-5.398, 9.278, 21.582], [-1.174, 3.439, 21.545], [-2.084, 8.686, 21.729], [0.958, 9.708, 21.617], [0.27, 6.487, 22.29], [-2.424, 5.714, 22.788], [2.877, 7.489, 22.776]]}, "structure_relaxed_in_r2scan": {"lattice_angstrom": [[4.358, 8.716, 0.0], [-8.716, 4.358, 0.0], [0.152, -0.687, 39.369]], "species": ["Sn", "Hf", "Hf", "Sn", "Sn", "Sn", "Hf", "Hf", "Hf", "Hf", "Hf", "Hf", "Hf", "Hf", "Sn", "Sb", "Al", "Sb", "Sb", "Hf", "Sb", "Sb", "Al", "Hf", "Al", "Al", "Al", "Sb", "Sb", "Sb", "Sb", "Sb", "Ga", "Ga", "Ga", "Ga", "Ga", "Sb", "Sb", "Sb", "Sb", "Sb", "Al", "Al", "Al", "Al", "Al", "Sb", "Sb", "Sb", "Sb", "Sb", "Ga", "Ga", "Ga", "Ga", "Ga", "Sb", "Sb", "Sb", "Sb", "Sb", "Al", "Al", "Al", "Al", "Al", "Sb", "Sb", "Sb", "Sb", "Sb", "Ga", "Ga", "Ga", "Ga", "Ga", "Sb", "Sb", "Sb", "Sb", "Sb", "Al", "Al", "Al", "Al", "Al", "Sb", "Sb", "Sb", "Sb", "Sb", "Al", "Ga", "Ga", "Ga", "Ga", "Hf", "Sb", "Sb", "Sb", "Ga", "Sb", "Sb", "Sn", "Hf", "Hf", "Hf", "Hf", "Hf", "Hf", "Hf", "Hf", "Sn", "Sn", "Sn", "Hf", "Hf", "Sn", "Sn", "Sn", "Hf", "Hf", "Hf", "Hf", "Hf", "Hf", "Hf", "Hf", "Sn", "Sn", "Sn", "Hf", "Hf", "Sn", "Sn", "Sn", "Hf", "Hf", "Hf", "Hf", "Hf", "Hf", "Hf", "Hf", "Sn", "Sn"], "cartesian_positions_angstrom": [[1.049, 4.442, -16.164], [-0.58, 2.066, -15.997], [-4.936, 7.864, -15.948], [-6.521, 5.464, -15.868], [-3.804, 10.472, -15.46], [-3.065, 3.476, -15.514], [-1.332, 11.548, -14.766], [1.07, 9.367, -14.615], [-1.973, 8.328, -14.569], [-4.271, 13.011, -14.15], [-0.964, 5.251, -14.224], [2.263, 6.118, -14.143], [-4.112, 5.697, -13.992], [-7.152, 7.287, -13.577], [-1.173, 2.335, -13.126], [-4.585, 8.314, -12.93], [0.121, 7.387, -12.804], [-0.78, 9.911, -12.369], [-6.346, 4.64, -12.309], [-3.55, 10.868, -12.26], [2.624, 8.007, -11.87], [-2.674, 4.516, -11.769], [0.565, 4.975, -11.707], [-2.238, 7.26, -11.361], [-6.75, 6.93, -10.734], [-2.297, 1.921, -10.631], [-2.232, 9.693, -9.856], [-0.229, 6.479, -9.387], [-4.535, 10.926, -9.331], [-4.398, 6.675, -9.382], [-0.091, 2.145, -9.131], [-0.009, 10.864, -8.993], [-4.36, 4.524, -7.711], [-4.374, 8.722, -7.717], [0.008, -0.055, -7.675], [-0.035, 4.383, -7.69], [0.062, 8.576, -7.666], [-6.537, 4.358, -6.152], [2.179, 4.358, -6.152], [2.179, 8.716, -6.152], [-2.179, 4.358, -6.152], [-2.179, 8.716, -6.152], [-2.179, 10.896, -4.608], [-6.537, 6.537, -4.608], [2.179, 6.537, -4.608], [-2.179, 2.179, -4.608], [-2.179, 6.537, -4.608], [-4.358, 2.179, -3.064], [-4.358, 6.537, -3.064], [-4.358, 10.896, -3.064], [0.0, 2.179, -3.064], [0.0, 6.537, -3.064], [-4.358, 4.358, -1.532], [-4.358, 8.716, -1.532], [0.0, 0.0, -1.532], [0.0, 4.358, -1.532], [0.0, 8.716, -1.532], [-6.537, 4.358, 0.0], [2.179, 4.358, 0.0], [2.179, 8.716, 0.0], [-2.179, 4.358, 0.0], [-2.179, 8.716, 0.0], [-2.179, 10.896, 1.544], [-6.537, 6.537, 1.544], [2.179, 6.537, 1.544], [-2.179, 2.179, 1.544], [-2.179, 6.537, 1.544], [-4.358, 2.179, 3.088], [-4.358, 6.537, 3.088], [-4.358, 10.896, 3.088], [0.0, 2.179, 3.088], [0.0, 6.537, 3.088], [-4.358, 4.358, 4.62], [-4.358, 8.716, 4.62], [0.0, 0.0, 4.62], [0.0, 4.358, 4.62], [0.0, 8.716, 4.62], [-6.537, 4.358, 6.152], [2.179, 4.358, 6.152], [2.179, 8.716, 6.152], [-2.179, 4.358, 6.152], [-2.179, 8.716, 6.152], [-2.134, 10.951, 7.67], [-6.573, 6.528, 7.783], [2.266, 6.534, 7.636], [-2.177, 2.167, 7.694], [-2.272, 6.506, 7.731], [0.05, 6.496, 9.052], [-4.286, 10.832, 9.179], [-4.32, 2.301, 9.262], [-0.11, 1.994, 9.367], [-4.43, 6.363, 9.41], [-0.783, 8.726, 10.311], [-3.287, 8.651, 10.283], [-0.125, 4.337, 10.594], [-4.36, 12.796, 10.969], [-3.975, 3.669, 11.55], [-4.556, 6.657, 12.39], [-1.779, 5.633, 12.258], [2.449, 6.903, 12.296], [-6.449, 4.348, 12.517], [0.029, 8.095, 12.53], [1.537, 3.571, 12.534], [-3.398, 9.181, 13.164], [-2.344, 2.049, 13.265], [-0.923, 10.358, 13.871], [-4.07, 11.892, 14.243], [-3.79, 4.56, 14.273], [-1.615, 7.121, 14.673], [-0.448, 4.029, 14.679], [-6.072, 9.399, 14.739], [1.515, 8.134, 14.806], [-6.821, 6.132, 14.862], [-4.358, 7.121, 15.693], [-0.676, 1.148, 15.76], [-5.978, 3.511, 16.078], [-3.22, 9.776, 16.194], [-3.21, 2.522, 16.205], [-0.517, 8.954, 16.555], [3.167, 6.833, 16.918], [-2.121, 5.05, 16.812], [0.447, 6.132, 17.247], [-0.193, 2.909, 17.998], [-5.859, 8.263, 17.928], [1.957, 9.178, 18.048], [-2.621, 7.644, 18.015], [-7.83, 4.207, 18.195], [-4.83, 5.206, 18.148], [-1.119, 10.755, 18.821], [-3.765, 10.001, 19.256], [-2.912, 3.036, 19.226], [-0.199, 7.987, 19.633], [-1.774, 5.592, 19.787], [2.512, 7.02, 19.846], [0.937, 4.641, 19.958], [-4.21, 6.956, 20.393], [-0.689, 0.848, 20.395], [-6.874, 6.273, 20.849], [-3.142, 11.74, 21.506], [-4.488, 4.047, 21.421], [-5.4, 9.294, 21.598], [-1.193, 3.452, 21.561], [-2.099, 8.687, 21.701], [0.949, 9.711, 21.617], [0.285, 6.49, 22.302], [-2.413, 5.751, 22.777], [2.873, 7.505, 22.794]]}}], "notes_on_the_results": {"notes": ["in cells 1 and 2 the two interfaces together are rich in the semiconductor's anions, as the search could choose among a face's endings and add atoms; a real contact with fewer to draw on could have another barrier", "in 1 of its 2 cells the two crystals have mixed, so the interface isn't abrupt: the barrier there is that of the mixed layer found, and not of the contact's own crystal and face, and the interface energy includes the heat of that reaction, as far as this thin cell and short search let it go", "the search could add or remove atoms at the chemical potentials given, as if from a reservoir, and the interface energy includes what that gained; had the two crystals been their only source, with pure elements left over or the alloy's proportions shifted, the same cells would give 0.84 J/m², or less if those elements reacted in turn", "along (001) this ordered alloy is a stack of pure planes, and the search tried only three of each face's four endings, so which parent compound's layer meets the contact, and a surplus of up to a plane, may come from that limit or from only a slight preference"]}, "run_times": ["structure search with the learned potential PET-MAD, 2 runs (120 to 147 atoms): 740 to 1,062 s each on 16 vCPUs (AMD EPYC).", "r²SCAN relaxation in our DFT code, 2 runs (120 to 147 atoms): 262 to 421 s each on 16 vCPUs (AMD EPYC).", "r²SCAN single point in our DFT code (120 atoms): 2,216 s on 16 vCPUs (AMD EPYC).", "r²SCAN single point in our DFT code (147 atoms): 356 s on 60 vCPUs (AMD EPYC)."]}